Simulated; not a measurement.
{"formula": "BiAuS2", "space_group": "R-3m", "property": "dielectric response", "method": {"name": "r²SCAN perturbation theory for the field, and r²SCAN+rVV10 finite displacements for the vibrations, at 0 K", "program": "dft", "known_error": "In our tests of r²SCAN on salts of Pb or Bi, without spin–orbit coupling, the static permittivity was typically 17% from the measured one and up to 68% (12 crystals), and no electronic permittivity under 10 was compared with a measurement."}, "notes": ["The indices and the reflectance, at normal incidence, hold well below the gap and above the vibrations, and the polarisability is by Clausius and Mossotti's relation. A single permittivity is a mean over directions, and the single index and the reflectance follow from the mean electronic permittivity. The principal indices are listed lowest first, and the birefringence is their spread.", "Tensors have x along a and y in the plane of a and b, and a Born tensor is that of the atom at its site's listed position, with a row for each direction of the field.", "The listed frequencies are harmonic, at Γ and transverse, with each degenerate set given once. Stability away from Γ wasn't calculated.", "The remaining notes are on the crystal's structure and ground state.", "Without spin–orbit coupling, the gap in r²SCAN+rVV10 of a compound of Pb, Bi or Po can be far wider than the real one, as it is in PbTe and Bi₂Te₃.", "With spin–orbit coupling a gap in r²SCAN+rVV10 is usually too narrow, so it needn't be nearer the real one than the gap without."], "caution": "Some of these results are doubtful; see the notes after them.", "values": {"static_permittivity": 28.2, "electronic_permittivity": 8.83, "ionic_permittivity": 19.4, "refractive_index": 2.97, "principal_refractive_indices": [2.917, 2.917, 3.077], "birefringence": 0.16, "reflectance_below_the_gap": 0.246, "electronic_polarisability_Å3_per_formula_unit": 19.3, "static_permittivity_tensor": [[36.9, 0, 0], [0, 36.9, 0], [0, 0, 10.9]], "electronic_permittivity_tensor": [[8.51, 0, 0], [0, 8.51, 0], [0, 0, 9.47]], "born_charges_e": [{"site": "Bi", "mean": 4.89, "tensor": [[5.97, 0, 0], [0, 5.97, 0], [0, 0, 2.75]]}, {"site": "Au", "mean": -0.4, "tensor": [[-0.9, 0, 0], [0, -0.9, 0], [0, 0, 0.59]]}, {"site": "S", "mean": -2.25, "tensor": [[-2.54, 0, 0], [0, -2.54, 0], [0, 0, -1.67]]}], "infrared_active_frequencies_cm-1": [41, 128, 176, 372], "permittivity_that_each_adds": [14.2, 0.29, 4.69, 0.19], "other_optical_frequencies_cm-1": [209, 398], "highest_polar_longitudinal_frequency_cm-1": 383}, "structure": {"cell": {"a": 4.165, "c": 22.36}, "sites": [["Bi", "3a", 0, 0, 0], ["Au", "3b", 0, 0, 0.5], ["S", "6c", 0, 0, 0.3987]], "relaxed_in": "r²SCAN+rVV10", "starting_structure": "a calculated one from the Alexandria database"}, "ground_state": {"method": "r²SCAN+rVV10", "program": "dft", "energy_above_hull_meV_per_atom": 91, "magnetic_order": "none"}, "notes_on_the_results": {"notes": ["Of the 19.4 that the ions add to the mean permittivity, 14.2 comes from the vibration at 41 cm⁻¹ (kinetic energy 54% Au and 46% Bi) and 4.69 from that at 176 cm⁻¹ (86% S). The polar vibrations' mean frequency, weighted by what each adds and taken over inverse squares, is 47 cm⁻¹.", "The lowest optical vibration's kinetic energy is 54% Au and 46% Bi, and the highest one's 100% S.", "Spin–orbit coupling more than halves the gap in r²SCAN+rVV10, so these values, which leave it out, may be far off.", "With so narrow a gap the electronic permittivity can be far off.", "The structure's symmetry forbids piezoelectricity.", "The remaining notes are on the crystal's structure and ground state.", "Another structure of this formula, one built by analogy with a form of AgBiS₂, in space group P3_221, lies 36 meV per atom below the crystal."]}, "run_times": {"this_property": ["r²SCAN+rVV10 finite-difference Γ-point phonons with their ground state (4 atoms, 196 k-points): 17 s on 16 vCPUs (Intel Xeon).", "r²SCAN DFPT permittivity and Born charges with their ground state (4 atoms, 196 k-points, further k-points of its own for the field's response): 44 s on 4 vCPUs (Intel Xeon).", "Together these used 7.5 vCPU-minutes."]}}